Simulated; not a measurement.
{"formula": "C18H24CdN10O6", "space_group": "P-1", "property": "spin–orbit splittings at the band edges", "method": {"name": "r²SCAN with spin–orbit coupling", "program": "dft", "known_error": "In our tests on 11 semiconductors with no atom heavier than tellurium, r²SCAN's split-off energies were typically 5% under the measured ones (in Carrier and Wei, arXiv:cond-mat/0403409), while its gaps are usually too narrow, and its spin splittings have had only one test against measurement (Sakano et al., arXiv:1205.3005)."}, "notes": ["The bands, and so the gap, were made self-consistent with spin–orbit coupling, with no atom moved.", "The crystal has an inversion, which with time reversal keeps every level twofold, so no band's spins are split.", "Coordinates of k are in the reciprocal axes of the conventional cell.", "The remaining notes are on the crystal's structure and ground state.", "The gap in r²SCAN+rVV10 is typically 20 to 30% too narrow, by our tests."], "structure": {"cell": {"a": 7.769, "b": 9.169, "c": 9.436, "alpha": 61.1, "beta": 74.18, "gamma": 67.22}, "sites": [["Cd", "1a", 0, 0, 0], ["C", "2i", 0.0084, 0.277, 0.2991], ["C", "2i", 0.0251, 0.197, 0.5917], ["C", "2i", 0.0446, 0.5806, 0.1422], ["C", "2i", 0.199, 0.2417, 0.5639], ["C", "2i", 0.2229, 0.8268, 0.46], ["C", "2i", 0.2296, 0.8789, 0.2975], ["C", "2i", 0.2374, 0.4418, 0.835], ["C", "2i", 0.2407, 0.2718, 0.9231], ["C", "2i", 0.2467, 0.5333, 0.1554], ["O", "2i", 0.3152, 0.7995, 0.7783], ["O", "2i", 0.3312, 0.9106, 0.931], ["O", "2i", 0.4539, 0.1004, 0.2687], ["N", "2i", 0.0563, 0.5347, 0.7938], ["N", "2i", 0.0607, 0.779, 0.5293], ["N", "2i", 0.0652, 0.2588, 0.9369], ["N", "2i", 0.0748, 0.8651, 0.2662], ["N", "2i", 0.3984, 0.8693, 0.8119], ["H", "2i", 0.0428, 0.7828, 0.7499], ["H", "2i", 0.1608, 0.2319, 0.2857], ["H", "2i", 0.1749, 0.3829, 0.495], ["H", "2i", 0.2661, 0.599, 0.2178], ["H", "2i", 0.2436, 0.2028, 0.68], ["H", "2i", 0.3128, 0.1776, 0.4956], ["H", "2i", 0.3201, 0.5793, 0.0333], ["H", "2i", 0.3102, 0.3932, 0.2194], ["H", "2i", 0.3119, 0.8228, 0.5326], ["H", "2i", 0.3339, 0.9271, 0.2022], ["H", "2i", 0.3424, 0.5065, 0.7988], ["H", "2i", 0.3574, 0.1597, 0.9762]], "relaxed_in": "r²SCAN+rVV10", "starting_structure": "a measured one from the Crystallography Open Database"}, "values": {"r²SCAN_gap_without_the_coupling_eV": 3.71, "r²SCAN_gap_with_the_coupling_eV": 3.71, "valence_top_at": "Γ", "conduction_bottom_at": "near k = (−0.42, 0.17, 0.33)", "valence_spin_splitting_meV": 0, "valence_spin_splitting_coefficient_α_eV_Å": 0, "conduction_spin_splitting_meV": 0, "conduction_spin_splitting_coefficient_α_eV_Å": 0}, "ground_state": {"method": "r²SCAN+rVV10", "program": "dft", "energy_above_hull_meV_per_atom": 298, "magnetic_order": "none"}, "notes_on_the_results": {"notes": ["Without the coupling, neither edge is a threefold level that lies clear of the other bands, so no split-off energy is given.", "The remaining notes are on the crystal's structure and ground state.", "Its volume ends 5% smaller than in the measured structure from which it began. The calculation leaves out thermal and zero-point expansion."]}, "run_times": {"this_property": ["r²SCAN single point, 2 runs (59 atoms): 11 s (3×3×3 k-mesh) and 16 s (80 k-points) on 16 vCPUs (AMD EPYC).", "r²SCAN single point with band energies, 2 runs (59 atoms, 3×3×3 k-mesh): 17 s (bands at 38 k-points) and 27 s (bands at 93 k-points) on 16 vCPUs (AMD EPYC).", "r²SCAN+SOC single point with band energies (59 atoms, 3×3×3 k-mesh, with a search for the band edges over many further k-points): 41 s on 16 vCPUs (AMD EPYC).", "Together these used 30 vCPU-minutes."]}}